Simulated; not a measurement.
{"formula": "HfZrTiNi2Pd2As4", "space_group": "Pm", "property": "plasma frequency and Fermi velocity", "method": {"name": "r²SCAN", "program": "The DFT code and BoltzTraP2 26.3.1", "known_error": "In our tests on 28 metals, its plasma frequencies missed the measured ones by 13% in the median and were mostly too high, most of all in the magnets Fe and FeSn, at 1.7 and 2.6 times the measured."}, "notes": ["BoltzTraP2 interpolated the bands from 819 irreducible k-points. The sums over the Fermi surface are at 300 K, without spin–orbit coupling. The plasma frequency is Drude's, unscreened. All electrons are taken to have one mean free path λ, which isn't calculated. Correlations that make electrons heavier are left out."], "caution": "Some of these results are doubtful; see the notes after them.", "values": {"plasma_frequency_eV": 1.11, "rms_fermi_velocity_1e5_m_per_s": 2.27, "resistivity_times_mean_free_path_1e-16_ohm_m2": 99.4, "lowest_plasma_frequency_eV": 0.86, "highest_plasma_frequency_eV": 1.23, "resistivity_times_mean_free_path_along_best_axis_1e-16_ohm_m2": 82.8, "resistivity_times_mean_free_path_along_worst_axis_1e-16_ohm_m2": 160}, "structure": {"cell": {"a": 6.457, "b": 3.811, "c": 7.468, "beta": 90.85}, "sites": [["Hf", "1a", 0, 0, 0], ["Zr", "1b", 0.4419, 0.5, 0.5039], ["Ti", "1b", 0.9338, 0.5, 0.6275], ["Ni", "1a", 0.1014, 0, 0.3718], ["Ni", "1a", 0.6235, 0, 0.7564], ["Pd", "1b", 0.3186, 0.5, 0.8831], ["Pd", "1b", 0.8348, 0.5, 0.2487], ["As", "1a", 0.2135, 0, 0.6768], ["As", "1a", 0.7295, 0, 0.4505], ["As", "1b", 0.2318, 0.5, 0.2041], ["As", "1b", 0.7121, 0.5, 0.922]], "relaxed_in": "r²SCAN", "starting_structure": "a calculated one from the Open Quantum Materials Database"}, "ground_state": {"method": "r²SCAN", "program": "dft", "energy_above_hull_meV_per_atom": 30, "magnetic_order": "none"}, "notes_on_the_results": {"notes": ["The plasma frequency is 1.23 eV along b, 1.21 at 13° from the normal to the bc plane and 0.86 at 13° from c, with a root mean square of 1.11. On their own k-mesh, these sums have 0.15 states per eV and atom at the Fermi level.", "The resistivity times λ is 82.8 × 10⁻¹⁶ Ω m² at 15° from the normal to the bc plane, 84.4 along b and 160 at 15° from c, with a harmonic mean of 99.4.", "In this method it has few carriers, whose number rests on a slight overlap of the bands, so these figures are only rough."]}, "run_times": {"this_property": ["r²SCAN single point with band energies, 5 runs (11 atoms, 240 k-points): from 25 s (bands at 110 k-points) to 65 s (bands at 819 k-points) on 16 vCPUs (Intel Xeon), summing to 4.4 min.", "BoltzTraP2, band interpolation and Boltzmann transport, 3 runs (11 atoms, 4 bands): from 3 s (110 irreducible k-points) to 5 s (819 irreducible k-points) on 4 vCPUs (Intel Xeon), summing to 13 s.", "Together these used 72 vCPU-minutes."]}}